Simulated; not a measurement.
{"formula": "Ca2IrGa3", "space_group": "P6_3/mmc", "property": "electric field gradients and quadrupole couplings", "method": {"name": "r²SCAN", "program": "dft", "known_error": "These runs use's own PAW data, which differ from the ground state's."}, "notes": ["The gradients are for atoms at rest. Vzz is the tensor's principal value of largest size. A coupling is the size of eQVzz/h, for the isotope's tabulated quadrupole moment Q (Stone, IAEA, INDC(NDS)-0833, 2021).", "Spin–orbit coupling is left out, which can move the gradients at and beside Ir. In our tests it moved some heavy elements' by next to nothing, and Bi's in Bi₂Se₃ by over half."], "caution": "Some of these results are doubtful; see the notes after them.", "structure": {"cell": {"a": 5.497, "c": 8.643}, "sites": [["Ca", "4f", "1/3", "2/3", 0.0528], ["Ir", "2a", 0, 0, 0], ["Ga", "6h", 0.838, 0.676, 0.25]], "relaxed_in": "r²SCAN", "starting_structure": "a calculated one from the Alexandria database"}, "values": {"sites": {"Ca": {"Vzz_1e21_V_per_m2": 2.53, "asymmetry": 0.0, "isotope": "43Ca", "quadrupole_coupling_size_MHz": 2.5, "highest_NQR_line_MHz": 0.535}, "Ir": {"Vzz_1e21_V_per_m2": -6.71, "asymmetry": 0.0, "Vzz_axis": "along c", "isotope": "191Ir", "quadrupole_coupling_size_MHz": 132, "highest_NQR_line_MHz": 66.2}, "Ga": {"Vzz_1e21_V_per_m2": -9.25, "asymmetry": 0.16, "isotope": "69Ga", "quadrupole_coupling_size_MHz": 38.2, "highest_NQR_line_MHz": 19.2}}}, "ground_state": {"method": "r²SCAN", "program": "dft", "energy_above_hull_meV_per_atom": 0, "magnetic_order": "none"}, "notes_on_the_results": {"notes": ["At Ir, a coarser mesh of k-points changes the gradient by 5%.", "By Löwdin's projections in the DFT code, Ir's d orbitals hold 8.08 electrons, and dxy + dx²−y² − (dxz + dyz)/2 − dz² is +0.16, with z along the axis of Vzz. These counts move charge from anions to cations, so they compare only between sites with like neighbours, and to about 0.03 electron. A positive imbalance makes Vzz more positive, but uneven p orbitals, which aren't counted, often outweigh it.", "The gradient at Ir is less sure than the known error says.", "At Ca and Ga, a coarser mesh of k-points may change the gradient by up to a quarter, or by 0.04 × 10²¹ V/m² where it is small."]}, "run_times": {"this_property": ["r²SCAN single point with electric field gradients (12 atoms, 1,152 k-points): 59 s on 4 vCPUs (Intel Xeon).", "r²SCAN single point with electric field gradients on a coarser k-mesh as a check (12 atoms, 486 k-points): 19 s on 4 vCPUs (Intel Xeon).", "r²SCAN single point (12 atoms, 486 k-points): 26 s on 4 vCPUs (AMD EPYC).", "Together these used 6.9 vCPU-minutes."]}}